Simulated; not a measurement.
{"formula": "Ba2Sc2P2O", "space_group": "I4/mmm", "property": "relaxed structure and formation energy", "method": {"name": "r²SCAN+rVV10", "program": "dft", "known_error": "On layered crystals in our tests, it missed measured formation enthalpies by 0.08 eV per atom and volumes by 1.9% on average. Its competing phases and elements may have used one too. Put on one zero, their energies agreed within 0.13 meV per atom in nine of ten, but about one magnetic run in fifty ended in another state."}, "notes": ["A learned potential took the relaxation's first steps, and DFT finished it. No distortion of lower symmetry was looked for, except any that an order of spins or orbitals brings, so the crystal may be unstable against one.", "The hull is built from a list of measured and predicted phases of these elements, in the same method. Most of those were relaxed by a learned potential and then loosely by DFT, which in a few left the potential's cell as it was.", "In our tests the cohesive energies of 22 transition metals missed by 0.4 eV per atom on average, and a compound carries its elements' errors in proportion.", "The states at the Fermi level are averaged over about 0.1 eV."], "caution": "Some of these results are doubtful; see the notes after them.", "structure": {"cell": {"a": 4.224, "c": 20.972}, "sites": [["Ba", "4e", 0, 0, 0.1524], ["Sc", "4c", 0, 0.5, 0], ["P", "4e", 0, 0, 0.4143], ["O", "2a", 0, 0, 0]], "relaxed_in": "r²SCAN+rVV10", "before_relaxation": {"source": "a guess, made by putting other elements into another crystal's structure, and relaxing or resizing it with learned potentials", "space_group": "I4/mmm", "cell": {"a": 4.313, "c": 17.81}, "sites": [["Ba", "4e", 0, 0, 0.1648], ["Sc", "4c", 0, 0.5, 0], ["P", "4e", 0, 0, 0.4003], ["O", "2a", 0, 0, 0]]}}, "values": {"formation_energy_eV_per_atom": -1.923, "energy_above_hull_meV_per_atom": 0, "cohesive_energy_eV_per_atom": 5.18, "band_gap_eV": 0.0, "states_at_fermi_level_per_eV_per_atom": 0.62, "unenhanced_sommerfeld_coefficient_mJ_per_K2_per_mol_of_atoms": 1.45, "density_g_per_cm3": 3.93, "volume_Å3_per_atom": 26.73, "magnetic_order": "ferromagnetic", "kind_of_order_is_decided_in_this_method": false, "net_moment_μB_per_formula_unit": 0.72, "dimensions_of_bonding": 2, "is_polar": false, "nearest_neighbours_Å": {"Sc–O": 2.11, "Sc–P": 2.77, "Ba–O": 3.2}, "neighbours": {"Ba": "1 O at 3.20 Å and 4 P at 3.30 Å", "Sc": "2 O at 2.11 Å (180° apart), 4 P at 2.77 Å and 4 Sc at 2.99 Å [ScO₂P₄ octahedron, angles 81 to 99°]", "P": "4 Sc at 2.77 Å and 4 Ba at 3.30 Å", "O": "4 Sc at 2.11 Å and 2 Ba at 3.20 Å"}, "shortest_distances_of_other_pairs_Å": {"Ba–Sc": 3.83}, "lowest_mixture_of_other_formulas": [{"formula": "Ba5P3", "space_group": "P6_3/mcm", "share_of_atoms": 0.423, "formation_energy_eV_per_atom": -1.191, "structure_is_by_analogy": true}, {"formula": "Sc3P2", "space_group": "Pnma", "share_of_atoms": 0.318, "formation_energy_eV_per_atom": -1.442, "structure_is_from": "the Materials Project"}, {"formula": "Sc2O3", "space_group": "Ia-3", "share_of_atoms": 0.238, "formation_energy_eV_per_atom": -3.914, "structure_is_from": "the Materials Project"}, {"formula": "Ba", "share_of_atoms": 0.021}], "energy_above_that_mixture_meV_per_atom": -29}, "notes_on_the_results": {"notes": ["The crystal's relaxation moved far from the starting structure.", "Through its 4 P and 1 O, Ba shares faces with 4 Sc, edges with 4 Ba, and corners with 5 Ba (Ba–P/O–Ba 130 to 180°) and 8 Sc. Through its 4 P and 2 O, Sc shares faces with 4 Ba and 4 Sc, edges with 2 Sc, and corners with 8 Ba and 2 Sc (Sc–O–Sc 180°).", "The strongest bonds, judged by their lengths, form layers, and the shortest contact between those is Ba–Ba at 5.07 Å.", "The formation energy is relative to bcc Ba, hcp Sc (ferromagnetic in r²SCAN+rVV10, unlike the real metal; the moments lower that metal by about 40 meV per Sc atom), black P (measured enthalpies usually start from red P or else from white P, which lies higher) and O₂ molecules.", "Another structure of this formula, one built by analogy with a form of Ba₂Sc₂Ge₂O, in space group I4/mmm too, with much the same sites but 12% smaller in volume, lies 26 meV per atom above the crystal.", "The magnetic order is undecided, since no order with opposed spins was tried. DFT often gives a metal weak moments that the real one lacks, so this one's may not be real."]}, "run_times": {"relaxation_and_ground_state": ["The learned potential PET-MAD, first guess at the structure, which DFT may not use (7 atoms): 15 s on 4 vCPUs (AMD EPYC).", "r²SCAN+rVV10 single point, 5 runs (7 atoms): from 8 s (243 k-points, light settings) to 14 s (243 k-points, spin-polarised, light settings) on 4 vCPUs (AMD EPYC), summing to 57 s.", "r²SCAN+rVV10 relaxation, 6 runs (7 atoms): from 10 s (243 k-points, spin-polarised, 2 steps) to 32 s (576 k-points, spin-polarised, 5 steps) on 16 vCPUs (AMD EPYC), summing to 1.7 min.", "r²SCAN+rVV10 single point with band energies (7 atoms, 576 k-points, bands at 119 k-points, spin-polarised): 19 s on 16 vCPUs (AMD EPYC).", "Together these used 38 vCPU-minutes."]}}